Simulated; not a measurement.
{"formula": "Fe6GaSi", "space_group": "P4/mmm", "property": "plasma frequency and Fermi velocity", "method": {"name": "r²SCAN", "program": "The DFT code and BoltzTraP2 26.3.1", "known_error": "In our tests on 28 metals, its plasma frequencies missed the measured ones by 13% in the median and were mostly too high, most of all in the magnets Fe and FeSn, at 1.7 and 2.6 times the measured."}, "notes": ["BoltzTraP2 interpolated the bands from 500 irreducible k-points. The sums over the Fermi surface are at 300 K, without spin–orbit coupling. The plasma frequency is Drude's, unscreened. All electrons are taken to have one mean free path λ, which isn't calculated. Correlations that make electrons heavier are left out.", "These are the figures of the magnetic order that is given, and can change much with that order.", "The remaining notes are on the crystal's structure and ground state.", "r²SCAN puts the magnetic metals Cr, Fe and Co too low in energy beside many of their compounds, so one that has been made can seem unstable, most of all where that element is among its competing phases.", "r²SCAN can give a metal moments that are too large, or that the real one lacks, and can choose the wrong order."], "caution": "The crystal's structure or ground state is in some doubt; see the notes after the results.", "values": {"plasma_frequency_eV": 3.87, "rms_fermi_velocity_1e5_m_per_s": 4.03, "resistivity_times_mean_free_path_1e-16_ohm_m2": 14.9, "lowest_plasma_frequency_eV": 3.8, "highest_plasma_frequency_eV": 3.91, "resistivity_times_mean_free_path_along_best_axis_1e-16_ohm_m2": 14.4, "resistivity_times_mean_free_path_along_worst_axis_1e-16_ohm_m2": 15.9, "spin_polarisation_of_current_percent": 73}, "structure": {"cell": {"a": 3.613, "c": 7.225}, "sites": [["Fe", "1a", 0, 0, 0], ["Fe", "1b", 0, 0, 0.5], ["Fe", "4i", 0, 0.5, 0.2554], ["Ga", "1c", 0.5, 0.5, 0], ["Si", "1d", 0.5, 0.5, 0.5]], "relaxed_in": "r²SCAN", "starting_structure": "a guess, made by putting other elements into another crystal's structure, and relaxing or resizing it with learned potentials"}, "ground_state": {"method": "r²SCAN", "program": "dft", "energy_above_hull_meV_per_atom": 2, "magnetic_order": "ferromagnetic"}, "notes_on_the_results": {"notes": ["The plasma frequency is 3.91 eV in the ab plane and 3.80 along c, with a root mean square of 3.87.", "The resistivity times λ is 14.4 × 10⁻¹⁶ Ω m² in the ab plane and 15.9 along c, with a harmonic mean of 14.9.", "The mean plasma frequency is 3.60 eV for the majority spin and 1.41 eV for the minority spin, which add in squares. In these sums the two spins have 0.29 and 0.13 states per eV and atom, with root-mean-square velocities of 4.51 and 2.65 × 10⁵ m/s. With one relaxation time, the current's spin polarisation is 73%, in favour of the majority spin.", "The remaining notes are on the crystal's structure and ground state.", "Learned potentials relaxed some other structures of this formula and put them higher, and DFT didn't calculate them, so one may still be lower."]}, "run_times": {"this_property": ["r²SCAN single point with band energies, 5 runs (8 atoms, 968 k-points, spin-polarised): from 14 s (bands at 90 k-points) to 23 s (bands at 320 k-points) on 16 vCPUs (AMD EPYC), summing to 91 s.", "BoltzTraP2, band interpolation and Boltzmann transport, 3 runs (8 atoms): from 10 s (8 bands, 90 irreducible k-points) to 11 s (9 bands, 500 irreducible k-points) on 4 vCPUs (Intel Xeon), summing to 31 s.", "Together these used 26 vCPU-minutes."]}}